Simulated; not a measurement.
{"formula": "Ta2CrMn8Al", "space_group": "Cm", "property": "relaxed structure and formation energy", "method": {"name": "r²SCAN", "program": "dft", "known_error": "On magnetic metals in our tests, it missed measured formation enthalpies by 0.08 eV per atom and volumes by 2% on average. Its competing phases and elements may have used any of our builds. Put on one zero, their energies agreed within 0.13 meV per atom in nine of ten, but about one magnetic run in fifty ended in another state."}, "notes": ["A learned potential took the relaxation's first steps, and DFT finished it. No distortion of lower symmetry was looked for, except any that an order of spins or orbitals brings, so the crystal may be unstable against one.", "The values with spin–orbit coupling rest on a further run, with no atom moved and the spins started along c. All the others leave it out.", "The hull is built from a list of measured and predicted phases of these elements, in the same method. Most of those were relaxed by a learned potential and then loosely by DFT, which in a few left the potential's cell as it was.", "In our tests the cohesive energies of 22 transition metals missed by 0.4 eV per atom on average, and a compound carries its elements' errors in proportion.", "The states at the Fermi level are averaged over about 0.1 eV.", "A label such as Ta1 counts that element's sites, in the structure's order.", "Our list of phases has no other structure of this formula, so none was compared.", "r²SCAN puts the magnetic metals Cr, Fe and Co too low in energy beside many of their compounds, so one that has been made can seem unstable, most of all where that element is among its competing phases. In our tests, the formation energies of CoSb, Co₂P, Zr₂Co, HfCo₂, FeGe, FeSi and Cr₃Si lay about 0.1 to 0.2 eV per atom above measured ones, but those of Pt's alloys with Cr or Fe (CrPt₃, FePt, FePt₃ and Fe₃Pt) lay about as far below.", "r²SCAN can give a metal moments that are too large, or that the real one lacks, and can choose the wrong order."], "structure": {"cell": {"a": 8.55, "b": 4.994, "c": 7.867, "beta": 90.43}, "sites": [["Ta", "2a", 0, 0, 0], ["Ta", "2a", 0.0156, 0, 0.3525], ["Cr", "2a", 0.3163, 0, 0.8647], ["Mn", "2a", 0.4974, 0, 0.1803], ["Mn", "2a", 0.6626, 0, 0.9284], ["Mn", "2a", 0.6787, 0, 0.4295], ["Mn", "2a", 0.8494, 0, 0.6883], ["Mn", "4b", 0.0819, 0.2476, 0.6724], ["Mn", "4b", 0.2594, 0.2483, 0.1772], ["Al", "2a", 0.3372, 0, 0.4934]], "relaxed_in": "r²SCAN", "before_relaxation": {"source": "a calculated one, made by putting other elements into a structure from the Materials Project or the Crystallography Open Database and relaxing it with the learned potential PET-OMat", "space_group": "P3m1", "cell": {"a": 4.692, "c": 7.813}, "sites": [["Ta", "1a", 0, 0, 0], ["Ta", "1a", 0, 0, 0.3842], ["Cr", "1b", "1/3", "2/3", 0.5218], ["Mn", "1c", "2/3", "1/3", 0.4347], ["Mn", "1c", "2/3", "1/3", 0.9395], ["Mn", "3d", 0.4925, 0.5075, 0.1926], ["Mn", "3d", 0.8377, 0.1623, 0.6892], ["Al", "1b", "1/3", "2/3", 0.8713]]}}, "values": {"formation_energy_eV_per_atom": -0.004, "energy_above_hull_meV_per_atom": 103, "cohesive_energy_eV_per_atom": 4.07, "band_gap_eV": 0.0, "states_at_fermi_level_per_eV_per_atom": 0.59, "unenhanced_sommerfeld_coefficient_mJ_per_K2_per_mol_of_atoms": 1.4, "density_g_per_cm3": 8.7, "volume_Å3_per_atom": 14.0, "magnetic_order": "antiferromagnetic", "kind_of_order_is_decided_in_this_method": true, "net_moment_μB_per_formula_unit": 0.0, "formation_energy_with_spin_orbit_eV_per_atom": -0.006, "band_gap_with_spin_orbit_eV": 0.0, "states_at_fermi_level_with_spin_orbit_per_eV_per_atom": 0.59, "dimensions_of_bonding": 3, "is_polar": true, "nearest_neighbours_Å": {"Mn–Mn": 2.35, "Ta–Mn": 2.76, "Ta–Ta": 2.78, "Cr–Mn": 2.79, "Mn–Al": 2.81}, "neighbours": {"Ta1": "12 Mn at 2.76 to 2.95 Å, 1 Ta at 2.78 Å and 3 Cr (1 at 2.91 and 2 at 3.13 Å)", "Ta2": "1 Ta at 2.78 Å, 12 Mn at 2.80 to 3.01 Å and 3 Al (1 at 2.96 and 2 at 3.13 Å)", "Cr": "12 Mn at 2.79 to 3.01 Å, 3 Ta (1 at 2.91 and 2 at 3.13 Å) and 1 Al at 2.93 Å", "Mn1 and Mn6": "6 Mn at 2.38 to 2.57 Å, 1 Al at 2.83 to 2.85 Å, 4 Ta at 2.79 to 2.89 Å and 1 Cr at 2.80 to 2.92 Å [icosahedron]", "Mn2": "6 Mn at 2.44 to 2.48 Å, 3 Cr (2 at 2.87 and 1 at 3.00 Å) and 3 Ta (2 at 2.91 and 1 at 2.94 Å) [icosahedron]", "Mn3": "6 Mn at 2.44 to 2.50 Å, 3 Al (2 at 2.88 and 1 at 2.97 Å) and 3 Ta (2 at 2.92 and 1 at 2.95 Å) [icosahedron]", "Mn4 and Mn5": "6 Mn at 2.35 to 2.61 Å, 2 Ta at 2.76 to 3.01 Å, 2 Cr at 2.79 to 3.01 Å and 2 Al at 2.81 to 2.93 Å [icosahedron]", "Al": "12 Mn at 2.81 to 2.97 Å, 1 Cr at 2.93 Å and 3 Ta (1 at 2.96 and 2 at 3.13 Å)"}, "lowest_mixture_of_other_formulas": [{"formula": "Ta2Mn3Al", "space_group": "P6_3/mmc", "share_of_atoms": 0.5, "formation_energy_eV_per_atom": -0.214, "structure_is_by_analogy": true}, {"formula": "Mn", "share_of_atoms": 0.417}, {"formula": "Cr", "share_of_atoms": 0.083}], "energy_above_that_mixture_meV_per_atom": 103}, "notes_on_the_results": {"notes": ["The crystal's relaxation began in space group P3m1 with 12 atoms in the primitive cell, and didn't keep that symmetry.", "The formation energy is relative to bcc Ta, antiferromagnetic bcc Cr, antiferromagnetic δ-Mn (lower in r²SCAN than its usual form) and fcc Al."]}, "run_times": {"relaxation_and_ground_state": ["The learned potential PET-OMat, first guess at the structure, which DFT may not use (12 atoms): 9 s on 4 vCPUs (Intel Xeon).", "r²SCAN single point, 2 runs (12 atoms, spin-polarised): 96 s (288 k-points, light settings) and 4.5 min (75 k-points) on 4 vCPUs (AMD EPYC).", "r²SCAN single point, 2 runs (12 atoms, spin-polarised, light settings): 3.8 min (320 k-points) and 6.5 min (8×8×8 k-mesh) on 16 vCPUs (AMD EPYC).", "r²SCAN relaxation, 12 runs (spin-polarised): from 17 s (12 atoms, 288 k-points, 2 steps) to 3.7 min (24 atoms, 128 k-points, 15 steps) on 16 vCPUs (AMD EPYC), summing to 13 min.", "r²SCAN single point, 28 runs (12 atoms, spin-polarised, light settings): from 26 s to 2.0 min (both of those: 320 k-points) on 4 vCPUs (AMD EPYC), summing to 22 min.", "r²SCAN single point, 75 runs (spin-polarised): from 12 s (12 atoms, 384 k-points, light settings) to 72 s (12 atoms, 600 k-points) on 16 vCPUs, summing to 38 min.", "r²SCAN single point, with its SCF unconverged (12 atoms, 320 k-points, spin-polarised, light settings): 4.9 min on 4 vCPUs (AMD EPYC).", "r²SCAN single point with band energies (24 atoms, 280 k-points, bands at 210 k-points, spin-polarised): 2.3 min on 16 vCPUs (AMD EPYC).", "r²SCAN single point with density of states (24 atoms, 64 k-points, 512-point k-mesh for the density of states, spin-polarised): 67 s on 16 vCPUs (AMD EPYC).", "r²SCAN+SOC single point with density of states (24 atoms, 64 k-points, 512-point k-mesh for the density of states): 2.7 min on 16 vCPUs (AMD EPYC).", "Together these used 20 vCPU-hours."]}}